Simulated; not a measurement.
{"formula": "Cs3Re3S4I4", "space_group": "Fm-3m", "property": "vacancy", "of": {"defect": "Cs vacancy", "charge": 0}, "method": {"name": "r²SCAN+rVV10 supercell, relaxed in a fixed cell", "program": "dft", "known_error": "In 25 pure metals the vacancy's energy was 0.3 eV from the measured one on average and up to 1.1 eV off, and five vacancies other than O's in compounds with a gap were 0.2 to 1.1 eV too low; no alloy or metallic compound was checked, and of magnetic compounds only two oxides, whose O vacancies were 0.3 and 0.9 eV too high."}, "notes": ["It is in a supercell of 84 atoms that repeats every 11.2 Å.", "In the compound the chemical potential of Cs is at most its element's, and wherever it is lower, the vacancy costs less by as much.", "This functional tends to spread holes that may really be localised, with a distortion and a deep level, and no starting structure was made to localise a single one.", "Only the neutral defect was calculated, though in a crystal with a gap a charged one may cost less.", "The values leave out spin–orbit coupling.", "The remaining notes are on the crystal's structure and ground state.", "The gap in r²SCAN+rVV10 is typically 20 to 30% too narrow, by our tests.", "With spin–orbit coupling a gap in r²SCAN+rVV10 is usually too narrow, so it needn't be nearer the real one than the gap without."], "caution": "The crystal's structure or ground state is in some doubt; see the notes after the results.", "structure": {"cell": {"a": 15.795}, "sites": [["Cs", "24d", 0, 0.25, 0.25], ["Re", "24e", 0.1159, 0, 0], ["S", "32f", 0.1076, 0.1076, 0.1076], ["I", "8c", 0.25, 0.25, 0.25], ["I", "24e", 0.2928, 0, 0]], "relaxed_in": "r²SCAN+rVV10", "starting_structure": "a measured one from the Crystallography Open Database"}, "values": {"formation_energy_with_its_atom_put_in_its_element_eV": 4.78, "the_same_with_no_atom_moved_eV": 4.83, "element_as": "bcc Cs (space group Im-3m)", "change_of_net_moment_muB": 0.9}, "ground_state": {"method": "r²SCAN+rVV10", "program": "dft", "energy_above_hull_meV_per_atom": 0, "magnetic_order": "none"}, "notes_on_the_results": {"notes": ["Relaxing moves the nearest atoms: 4 S by 0.08 Å inwards; 6 I by between 0.02 Å inwards and 0.18 Å outwards.", "The crystal's gap in r²SCAN+rVV10 is 2.68 eV, and the vacancy leaves 1.0 holes in the valence band or near it.", "A learned potential (PET-OMat) gave DFT its first guess, and found no other low minimum by pushing the atoms around this vacancy.", "The remaining notes are on the crystal's structure and ground state.", "The ground state's band edges weren't searched for again with spin–orbit coupling, so its gap with that may be too wide."]}, "run_times": {"this_property": ["The learned potential PET-OMat, relaxations of a supercell with a vacancy (83 atoms, 1 defect position): 96 s on 16 vCPUs (AMD EPYC).", "r²SCAN+rVV10 relaxation in a fixed cell, 3 runs (4 k-points): from 57 s (84 atoms, 4 steps) to 2.4 min (83 atoms, spin-polarised, 4 steps) on 16 vCPUs (Intel Xeon), summing to 4.4 min.", "r²SCAN+rVV10 single point, 4 runs (83 atoms, spin-polarised): from 78 s (4 k-points) to 3.2 min (9 k-points) on 16 vCPUs (Intel Xeon), summing to 7.7 min.", "r²SCAN+rVV10 single point, 2 runs (28 atoms): 30 s (12 k-points) and 41 s (27 k-points) on 4 vCPUs (Intel Xeon).", "Together these used 3.7 vCPU-hours.", "Its runs, timed or not, include those on the perfect crystal, but not any shared ones behind its element's energy."]}}